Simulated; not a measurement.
{"series": "Responses to fields and strains: AlN with n Sc on cation sites, in a cell of 48 formula units, stress-free", "what_changes": "the number n", "about": "These values are gathered from the members' own records, and the series may have further members that aren't given here. A pair of members is compared in the methods that have both. The methods disagree on it if two put it in opposite orders, each by more than any stated margin, and it's otherwise too close to tell if one is within that margin. Signs are counted likewise. A percentage is null where the mean size is within the margin. Agreement between methods doesn't show that they're right.", "quantities": [{"quantity": "the wurtzite phase's static permittivity along c", "methods_and_checks": ["DFT, for one domain at 0 K, from structures that the learned potential PET-MAD proposed. Each functional has its own relaxations. Against measurements, the static permittivity of stress-free cells in r²SCAN+rVV10 had errors of −35 to +15% (9 values) in AlN and its alloys."], "members": [{"member": "n = 0 (Al48N48)", "r²SCAN+rVV10": 9.15, "r²SCAN": 9.17, "PBEsol": 9.79, "LDA": 9.53, "HSE06": 9.15}, {"member": "n = 2 (Al46Sc2N48)", "r²SCAN+rVV10": 9.52, "r²SCAN": 9.54, "PBEsol": 10.19, "LDA": 9.93, "HSE06": 9.5}, {"member": "n = 4 (Al44Sc4N48)", "r²SCAN+rVV10": 9.98, "r²SCAN": 10.01, "PBEsol": 10.67, "LDA": 10.41, "HSE06": 9.95}, {"member": "n = 6 (Al42Sc6N48)", "r²SCAN+rVV10": 10.39, "r²SCAN": 10.41, "PBEsol": 11.1, "LDA": 10.85, "HSE06": 10.34}, {"member": "n = 8 (Al40Sc8N48)", "r²SCAN+rVV10": 10.92, "r²SCAN": 10.94, "PBEsol": 11.66, "LDA": 11.41, "HSE06": 10.86}, {"member": "n = 10 (Al38Sc10N48)", "r²SCAN+rVV10": 11.34, "r²SCAN": 11.37, "PBEsol": 12.13, "LDA": 11.89, "HSE06": 11.26}, {"member": "n = 12 (Al36Sc12N48)", "r²SCAN+rVV10": 11.97, "r²SCAN": 11.98, "PBEsol": 12.8, "LDA": 12.58, "HSE06": 11.86}, {"member": "n = 13 (Al35Sc13N48)", "r²SCAN+rVV10": 12.06, "r²SCAN": 12.07, "PBEsol": 12.91, "LDA": 12.69, "HSE06": 11.95}, {"member": "n = 14 (Al34Sc14N48)", "r²SCAN+rVV10": 12.3, "r²SCAN": 12.3, "PBEsol": 13.17, "LDA": 12.97, "HSE06": 12.17}, {"member": "n = 16 (Al32Sc16N48)", "r²SCAN+rVV10": 12.93, "r²SCAN": 12.89, "PBEsol": 13.91, "LDA": 13.76, "HSE06": 12.78}, {"member": "n = 18 (Al30Sc18N48)", "r²SCAN+rVV10": 13.25, "r²SCAN": 13.18, "PBEsol": 14.35, "LDA": 14.28, "HSE06": 13.06}, {"member": "n = 20 (Al28Sc20N48)", "r²SCAN+rVV10": 14.07, "r²SCAN": 13.86, "PBEsol": 15.42, "LDA": 15.74, "HSE06": 13.82}, {"member": "n = 22 (Al26Sc22N48)", "r²SCAN+rVV10": 15.56, "r²SCAN": 15.14, "PBEsol": 18.46, "HSE06": 15.19}, {"member": "n = 24 (Al24Sc24N48)", "r²SCAN+rVV10": 18.17, "r²SCAN": 17.02, "HSE06": 17.71}, {"member": "n = 28 (Sc28Al20N48)", "note": "No value in r²SCAN+rVV10. It flattened into the non-polar layered structure."}, {"member": "n = 32 (Sc32Al16N48)", "note": "No value in r²SCAN+rVV10. It flattened into the non-polar layered structure."}], "agreement": {"margin": 0.05, "all methods": {"on_each_member's_sign": {"agree": 14, "disagree": 0}, "on_each_pair's_order": {"agree": 91, "disagree": 0}}, "r²SCAN against r²SCAN+rVV10": {"on_each_member's_sign": {"agree": 14, "disagree": 0}, "on_each_pair's_order": {"agree": 91, "disagree": 0}, "mean_difference": -0.124, "mean_absolute_difference_as_percent_of_the_mean_size": 1.2, "mean_absolute_difference_in_changes_between_members_as_percent_of_their_mean_size": 9.2}, "HSE06 against r²SCAN+rVV10": {"on_each_member's_sign": {"agree": 14, "disagree": 0}, "on_each_pair's_order": {"agree": 91, "disagree": 0}, "mean_difference": -0.144, "mean_absolute_difference_as_percent_of_the_mean_size": 1.2, "mean_absolute_difference_in_changes_between_members_as_percent_of_their_mean_size": 5.3}, "PBEsol against r²SCAN+rVV10": {"on_each_member's_sign": {"agree": 13, "disagree": 0}, "on_each_pair's_order": {"agree": 78, "disagree": 0}, "mean_difference": 1.01, "mean_absolute_difference_as_percent_of_the_mean_size": 8.6, "mean_absolute_difference_in_changes_between_members_as_percent_of_their_mean_size": 23.1}, "LDA against r²SCAN+rVV10": {"on_each_member's_sign": {"agree": 12, "disagree": 0}, "on_each_pair's_order": {"agree": 66, "disagree": 0}, "mean_difference": 0.68, "mean_absolute_difference_as_percent_of_the_mean_size": 5.9, "mean_absolute_difference_in_changes_between_members_as_percent_of_their_mean_size": 19.8}}}, {"quantity": "the wurtzite phase's e33, in C/m²", "methods_and_checks": ["DFT, for one domain at 0 K, from structures that the learned potential PET-MAD proposed. Each functional has its own relaxations. Against measurements, the constants e of stress-free cells in r²SCAN+rVV10 had errors of −13 to +24% (14 values) in AlN and its alloys."], "members": [{"member": "n = 0 (Al48N48)", "r²SCAN+rVV10": 1.51, "r²SCAN": 1.46, "PBEsol": 1.59, "LDA": 1.64, "HSE06": 1.53}, {"member": "n = 2 (Al46Sc2N48)", "r²SCAN+rVV10": 1.6, "r²SCAN": 1.55, "PBEsol": 1.68, "LDA": 1.75, "HSE06": 1.63}, {"member": "n = 4 (Al44Sc4N48)", "r²SCAN+rVV10": 1.75, "r²SCAN": 1.69, "PBEsol": 1.82, "LDA": 1.9, "HSE06": 1.77}, {"member": "n = 6 (Al42Sc6N48)", "r²SCAN+rVV10": 1.84, "r²SCAN": 1.78, "PBEsol": 1.92, "LDA": 2.01, "HSE06": 1.86}, {"member": "n = 8 (Al40Sc8N48)", "r²SCAN+rVV10": 1.99, "r²SCAN": 1.92, "PBEsol": 2.08, "LDA": 2.18, "HSE06": 2.01}, {"member": "n = 10 (Al38Sc10N48)", "r²SCAN+rVV10": 2.06, "r²SCAN": 1.99, "PBEsol": 2.16, "LDA": 2.27, "HSE06": 2.08}, {"member": "n = 12 (Al36Sc12N48)", "r²SCAN+rVV10": 2.25, "r²SCAN": 2.17, "PBEsol": 2.36, "LDA": 2.49, "HSE06": 2.27}, {"member": "n = 13 (Al35Sc13N48)", "r²SCAN+rVV10": 2.24, "r²SCAN": 2.16, "PBEsol": 2.37, "LDA": 2.5, "HSE06": 2.26}, {"member": "n = 14 (Al34Sc14N48)", "r²SCAN+rVV10": 2.32, "r²SCAN": 2.23, "PBEsol": 2.45, "LDA": 2.59, "HSE06": 2.33}, {"member": "n = 16 (Al32Sc16N48)", "r²SCAN+rVV10": 2.52, "r²SCAN": 2.41, "PBEsol": 2.69, "LDA": 2.85, "HSE06": 2.53}, {"member": "n = 18 (Al30Sc18N48)", "r²SCAN+rVV10": 2.6, "r²SCAN": 2.47, "PBEsol": 2.81, "LDA": 3.02, "HSE06": 2.6}, {"member": "n = 20 (Al28Sc20N48)", "r²SCAN+rVV10": 2.88, "r²SCAN": 2.69, "PBEsol": 3.17, "LDA": 3.52, "HSE06": 2.86}, {"member": "n = 22 (Al26Sc22N48)", "r²SCAN+rVV10": 3.36, "r²SCAN": 3.12, "PBEsol": 4.01, "HSE06": 3.3}, {"member": "n = 24 (Al24Sc24N48)", "r²SCAN+rVV10": 3.94, "r²SCAN": 3.6, "HSE06": 3.91}, {"member": "n = 28 (Sc28Al20N48)", "note": "No value in r²SCAN+rVV10. It flattened into the non-polar layered structure."}, {"member": "n = 32 (Sc32Al16N48)", "note": "No value in r²SCAN+rVV10. It flattened into the non-polar layered structure."}], "agreement": {"margin": 0.015, "all methods": {"on_each_member's_sign": {"agree": 14, "disagree": 0}, "on_each_pair's_order": {"agree": 90, "disagree": 0, "too_close_to_tell": 1}}, "r²SCAN against r²SCAN+rVV10": {"on_each_member's_sign": {"agree": 14, "disagree": 0}, "on_each_pair's_order": {"agree": 90, "disagree": 0, "too_close_to_tell": 1}, "mean_difference": -0.116, "mean_absolute_difference_as_percent_of_the_mean_size": 4.9, "mean_absolute_difference_in_changes_between_members_as_percent_of_their_mean_size": 11.1}, "HSE06 against r²SCAN+rVV10": {"on_each_member's_sign": {"agree": 14, "disagree": 0}, "on_each_pair's_order": {"agree": 90, "disagree": 0, "too_close_to_tell": 1}, "mean_difference": 0.00571, "mean_absolute_difference_as_percent_of_the_mean_size": 0.9, "mean_absolute_difference_in_changes_between_members_as_percent_of_their_mean_size": 3.3}, "PBEsol against r²SCAN+rVV10": {"on_each_member's_sign": {"agree": 13, "disagree": 0}, "on_each_pair's_order": {"agree": 77, "disagree": 0, "too_close_to_tell": 1}, "mean_difference": 0.168, "mean_absolute_difference_as_percent_of_the_mean_size": 7.6, "mean_absolute_difference_in_changes_between_members_as_percent_of_their_mean_size": 22.8}, "LDA against r²SCAN+rVV10": {"on_each_member's_sign": {"agree": 12, "disagree": 0}, "on_each_pair's_order": {"agree": 65, "disagree": 0, "too_close_to_tell": 1}, "mean_difference": 0.263, "mean_absolute_difference_as_percent_of_the_mean_size": 12.4, "mean_absolute_difference_in_changes_between_members_as_percent_of_their_mean_size": 30.6}}}, {"quantity": "the wurtzite phase's d33 with its plane clamped, in pm/V", "methods_and_checks": ["DFT, for one domain at 0 K, from structures that the learned potential PET-MAD proposed. Each functional has its own relaxations. Against measurements, the constants d of stress-free cells in r²SCAN+rVV10 had errors of −22 to +28% (9 values) in AlN and its alloys."], "members": [{"member": "n = 0 (Al48N48)", "r²SCAN+rVV10": 3.92, "r²SCAN": 3.81, "PBEsol": 4.48, "LDA": 4.43, "HSE06": 4.02}, {"member": "n = 2 (Al46Sc2N48)", "r²SCAN+rVV10": 4.48, "r²SCAN": 4.34, "PBEsol": 5.11, "LDA": 5.09, "HSE06": 4.58}, {"member": "n = 4 (Al44Sc4N48)", "r²SCAN+rVV10": 5.3, "r²SCAN": 5.12, "PBEsol": 6.02, "LDA": 6.04, "HSE06": 5.41}, {"member": "n = 6 (Al42Sc6N48)", "r²SCAN+rVV10": 5.96, "r²SCAN": 5.75, "PBEsol": 6.8, "LDA": 6.86, "HSE06": 6.09}, {"member": "n = 8 (Al40Sc8N48)", "r²SCAN+rVV10": 6.98, "r²SCAN": 6.71, "PBEsol": 7.99, "LDA": 8.1, "HSE06": 7.11}, {"member": "n = 10 (Al38Sc10N48)", "r²SCAN+rVV10": 7.56, "r²SCAN": 7.24, "PBEsol": 8.73, "LDA": 8.88, "HSE06": 7.69}, {"member": "n = 12 (Al36Sc12N48)", "r²SCAN+rVV10": 9.06, "r²SCAN": 8.66, "PBEsol": 10.55, "LDA": 10.84, "HSE06": 9.2}, {"member": "n = 13 (Al35Sc13N48)", "r²SCAN+rVV10": 9.29, "r²SCAN": 8.85, "PBEsol": 10.87, "LDA": 11.22, "HSE06": 9.41}, {"member": "n = 14 (Al34Sc14N48)", "r²SCAN+rVV10": 9.91, "r²SCAN": 9.43, "PBEsol": 11.66, "LDA": 12.08, "HSE06": 10.04}, {"member": "n = 16 (Al32Sc16N48)", "r²SCAN+rVV10": 12.06, "r²SCAN": 11.32, "PBEsol": 14.52, "LDA": 15.29, "HSE06": 12.17}, {"member": "n = 18 (Al30Sc18N48)", "r²SCAN+rVV10": 13.59, "r²SCAN": 12.53, "PBEsol": 16.85, "LDA": 18.22, "HSE06": 13.57}, {"member": "n = 20 (Al28Sc20N48)", "note": "Its own record lists a doubt. The wurtzite phase's softest strain has a modulus of 67 GPa in r²SCAN+rVV10, 74 GPa in r²SCAN, 45 GPa in PBEsol, 35 GPa in LDA and 68 GPa in HSE06, so the constants d that involve it are uncertain.", "r²SCAN+rVV10": 17.15, "r²SCAN": 15.28, "PBEsol": 22.38, "LDA": 25.93, "HSE06": 16.97}, {"member": "n = 22 (Al26Sc22N48)", "note": "Its own record lists a doubt. The wurtzite phase's softest strain has a modulus of 43 GPa in r²SCAN+rVV10, 52 GPa in r²SCAN, 16 GPa in PBEsol and 44 GPa in HSE06, so the constants d that involve it are uncertain.", "r²SCAN+rVV10": 23.97, "r²SCAN": 21.01, "PBEsol": 37.45, "HSE06": 23.43}, {"member": "n = 24 (Al24Sc24N48)", "r²SCAN+rVV10": 31.93, "r²SCAN": 27.71, "HSE06": 32.38}, {"member": "n = 28 (Sc28Al20N48)", "note": "No value in r²SCAN+rVV10. It flattened into the non-polar layered structure."}, {"member": "n = 32 (Sc32Al16N48)", "note": "No value in r²SCAN+rVV10. It flattened into the non-polar layered structure."}], "agreement": {"margin": 0.05, "all methods": {"on_each_member's_sign": {"agree": 14, "disagree": 0}, "on_each_pair's_order": {"agree": 91, "disagree": 0}}, "r²SCAN against r²SCAN+rVV10": {"on_each_member's_sign": {"agree": 14, "disagree": 0}, "on_each_pair's_order": {"agree": 91, "disagree": 0}, "mean_difference": -0.957, "mean_absolute_difference_as_percent_of_the_mean_size": 8.3, "mean_absolute_difference_in_changes_between_members_as_percent_of_their_mean_size": 14.1}, "HSE06 against r²SCAN+rVV10": {"on_each_member's_sign": {"agree": 14, "disagree": 0}, "on_each_pair's_order": {"agree": 91, "disagree": 0}, "mean_difference": 0.065, "mean_absolute_difference_as_percent_of_the_mean_size": 1.5, "mean_absolute_difference_in_changes_between_members_as_percent_of_their_mean_size": 2.4}, "PBEsol against r²SCAN+rVV10": {"on_each_member's_sign": {"agree": 13, "disagree": 0}, "on_each_pair's_order": {"agree": 78, "disagree": 0}, "mean_difference": 2.63, "mean_absolute_difference_as_percent_of_the_mean_size": 26.4, "mean_absolute_difference_in_changes_between_members_as_percent_of_their_mean_size": 48.4}, "LDA against r²SCAN+rVV10": {"on_each_member's_sign": {"agree": 12, "disagree": 0}, "on_each_pair's_order": {"agree": 66, "disagree": 0}, "mean_difference": 2.31, "mean_absolute_difference_as_percent_of_the_mean_size": 26.3, "mean_absolute_difference_in_changes_between_members_as_percent_of_their_mean_size": 50.8}}}, {"quantity": "the wurtzite phase's thickness coupling kt², in %", "methods_and_checks": ["DFT, for one domain at 0 K, from structures that the learned potential PET-MAD proposed. Each functional has its own relaxations. Against measurements, the coupling of stress-free cells in r²SCAN+rVV10 had errors of −4 to +94% (7 values) in AlN and its alloys."], "members": [{"member": "n = 0 (Al48N48)", "r²SCAN+rVV10": 6.8, "r²SCAN": 6.4, "PBEsol": 7.6, "LDA": 7.9, "HSE06": 7.1}, {"member": "n = 2 (Al46Sc2N48)", "r²SCAN+rVV10": 7.8, "r²SCAN": 7.4, "PBEsol": 8.7, "LDA": 9.2, "HSE06": 8.1}, {"member": "n = 4 (Al44Sc4N48)", "r²SCAN+rVV10": 9.5, "r²SCAN": 8.9, "PBEsol": 10.4, "LDA": 11.1, "HSE06": 9.8}, {"member": "n = 6 (Al42Sc6N48)", "r²SCAN+rVV10": 10.7, "r²SCAN": 10.0, "PBEsol": 11.7, "LDA": 12.5, "HSE06": 11.0}, {"member": "n = 8 (Al40Sc8N48)", "r²SCAN+rVV10": 12.6, "r²SCAN": 11.8, "PBEsol": 13.8, "LDA": 14.9, "HSE06": 12.9}, {"member": "n = 10 (Al38Sc10N48)", "r²SCAN+rVV10": 13.4, "r²SCAN": 12.5, "PBEsol": 14.9, "LDA": 16.0, "HSE06": 13.8}, {"member": "n = 12 (Al36Sc12N48)", "r²SCAN+rVV10": 16.1, "r²SCAN": 15.0, "PBEsol": 18.0, "LDA": 19.5, "HSE06": 16.6}, {"member": "n = 13 (Al35Sc13N48)", "r²SCAN+rVV10": 16.3, "r²SCAN": 15.2, "PBEsol": 18.4, "LDA": 19.9, "HSE06": 16.7}, {"member": "n = 14 (Al34Sc14N48)", "r²SCAN+rVV10": 17.4, "r²SCAN": 16.2, "PBEsol": 19.7, "LDA": 21.4, "HSE06": 17.9}, {"member": "n = 16 (Al32Sc16N48)", "r²SCAN+rVV10": 21.0, "r²SCAN": 19.3, "PBEsol": 24.0, "LDA": 26.4, "HSE06": 21.4}, {"member": "n = 18 (Al30Sc18N48)", "r²SCAN+rVV10": 23.2, "r²SCAN": 21.0, "PBEsol": 27.1, "LDA": 30.3, "HSE06": 23.4}, {"member": "n = 20 (Al28Sc20N48)", "r²SCAN+rVV10": 28.4, "r²SCAN": 25.1, "PBEsol": 34.2, "LDA": 39.6, "HSE06": 28.4}, {"member": "n = 22 (Al26Sc22N48)", "r²SCAN+rVV10": 36.8, "r²SCAN": 32.8, "PBEsol": 47.9, "HSE06": 36.5}, {"member": "n = 24 (Al24Sc24N48)", "r²SCAN+rVV10": 43.9, "r²SCAN": 39.8, "HSE06": 44.7}, {"member": "n = 28 (Sc28Al20N48)", "note": "No value in r²SCAN+rVV10. It flattened into the non-polar layered structure."}, {"member": "n = 32 (Sc32Al16N48)", "note": "No value in r²SCAN+rVV10. It flattened into the non-polar layered structure."}], "agreement": {"margin": 0.15, "all methods": {"on_each_member's_sign": {"agree": 14, "disagree": 0}, "on_each_pair's_order": {"agree": 90, "disagree": 0, "too_close_to_tell": 1}}, "r²SCAN against r²SCAN+rVV10": {"on_each_member's_sign": {"agree": 14, "disagree": 0}, "on_each_pair's_order": {"agree": 91, "disagree": 0}, "mean_difference": -1.61, "mean_absolute_difference_as_percent_of_the_mean_size": 8.5, "mean_absolute_difference_in_changes_between_members_as_percent_of_their_mean_size": 11.5}, "HSE06 against r²SCAN+rVV10": {"on_each_member's_sign": {"agree": 14, "disagree": 0}, "on_each_pair's_order": {"agree": 90, "disagree": 0, "too_close_to_tell": 1}, "mean_difference": 0.314, "mean_absolute_difference_as_percent_of_the_mean_size": 1.9, "mean_absolute_difference_in_changes_between_members_as_percent_of_their_mean_size": 2.2}, "PBEsol against r²SCAN+rVV10": {"on_each_member's_sign": {"agree": 13, "disagree": 0}, "on_each_pair's_order": {"agree": 78, "disagree": 0}, "mean_difference": 2.8, "mean_absolute_difference_as_percent_of_the_mean_size": 16.5, "mean_absolute_difference_in_changes_between_members_as_percent_of_their_mean_size": 28.1}, "LDA against r²SCAN+rVV10": {"on_each_member's_sign": {"agree": 12, "disagree": 0}, "on_each_pair's_order": {"agree": 66, "disagree": 0}, "mean_difference": 3.79, "mean_absolute_difference_as_percent_of_the_mean_size": 24.8, "mean_absolute_difference_in_changes_between_members_as_percent_of_their_mean_size": 40.6}}}, {"quantity": "the wurtzite phase's C33, in GPa", "methods_and_checks": ["DFT, for one domain at 0 K, from structures that the learned potential PET-MAD proposed. Each functional has its own relaxations. Against measurements, the stiffness of stress-free cells in r²SCAN+rVV10 had errors of −16 to +14% (19 values) in AlN and its alloys."], "members": [{"member": "n = 0 (Al48N48)", "r²SCAN+rVV10": 384.0, "r²SCAN": 384.0, "PBEsol": 354.0, "LDA": 371.0, "HSE06": 381.0}, {"member": "n = 2 (Al46Sc2N48)", "r²SCAN+rVV10": 358.0, "r²SCAN": 358.0, "PBEsol": 329.0, "LDA": 344.0, "HSE06": 355.0}, {"member": "n = 4 (Al44Sc4N48)", "r²SCAN+rVV10": 330.0, "r²SCAN": 331.0, "PBEsol": 303.0, "LDA": 315.0, "HSE06": 327.0}, {"member": "n = 6 (Al42Sc6N48)", "r²SCAN+rVV10": 308.0, "r²SCAN": 309.0, "PBEsol": 282.0, "LDA": 293.0, "HSE06": 306.0}, {"member": "n = 8 (Al40Sc8N48)", "r²SCAN+rVV10": 285.0, "r²SCAN": 287.0, "PBEsol": 260.0, "LDA": 269.0, "HSE06": 283.0}, {"member": "n = 10 (Al38Sc10N48)", "r²SCAN+rVV10": 272.0, "r²SCAN": 274.0, "PBEsol": 247.0, "LDA": 255.0, "HSE06": 270.0}, {"member": "n = 12 (Al36Sc12N48)", "r²SCAN+rVV10": 248.0, "r²SCAN": 251.0, "PBEsol": 224.0, "LDA": 230.0, "HSE06": 246.0}, {"member": "n = 13 (Al35Sc13N48)", "r²SCAN+rVV10": 242.0, "r²SCAN": 244.0, "PBEsol": 218.0, "LDA": 223.0, "HSE06": 240.0}, {"member": "n = 14 (Al34Sc14N48)", "r²SCAN+rVV10": 234.0, "r²SCAN": 237.0, "PBEsol": 210.0, "LDA": 214.0, "HSE06": 232.0}, {"member": "n = 16 (Al32Sc16N48)", "r²SCAN+rVV10": 209.0, "r²SCAN": 213.0, "PBEsol": 185.0, "LDA": 187.0, "HSE06": 208.0}, {"member": "n = 18 (Al30Sc18N48)", "r²SCAN+rVV10": 191.0, "r²SCAN": 197.0, "PBEsol": 167.0, "LDA": 166.0, "HSE06": 191.0}, {"member": "n = 20 (Al28Sc20N48)", "r²SCAN+rVV10": 168.0, "r²SCAN": 176.0, "PBEsol": 142.0, "LDA": 136.0, "HSE06": 169.0}, {"member": "n = 22 (Al26Sc22N48)", "r²SCAN+rVV10": 140.0, "r²SCAN": 148.0, "PBEsol": 107.0, "HSE06": 141.0}, {"member": "n = 24 (Al24Sc24N48)", "r²SCAN+rVV10": 124.0, "r²SCAN": 130.0, "HSE06": 121.0}, {"member": "n = 28 (Sc28Al20N48)", "note": "No value in r²SCAN+rVV10. It flattened into the non-polar layered structure."}, {"member": "n = 32 (Sc32Al16N48)", "note": "No value in r²SCAN+rVV10. It flattened into the non-polar layered structure."}], "agreement": {"margin": 1.5, "all methods": {"on_each_member's_sign": {"agree": 14, "disagree": 0}, "on_each_pair's_order": {"agree": 91, "disagree": 0}}, "r²SCAN against r²SCAN+rVV10": {"on_each_member's_sign": {"agree": 14, "disagree": 0}, "on_each_pair's_order": {"agree": 91, "disagree": 0}, "mean_difference": 3.29, "mean_absolute_difference_as_percent_of_the_mean_size": 1.3, "mean_absolute_difference_in_changes_between_members_as_percent_of_their_mean_size": 3.3}, "HSE06 against r²SCAN+rVV10": {"on_each_member's_sign": {"agree": 14, "disagree": 0}, "on_each_pair's_order": {"agree": 91, "disagree": 0}, "mean_difference": -1.64, "mean_absolute_difference_as_percent_of_the_mean_size": 0.8, "mean_absolute_difference_in_changes_between_members_as_percent_of_their_mean_size": 1.6}, "PBEsol against r²SCAN+rVV10": {"on_each_member's_sign": {"agree": 13, "disagree": 0}, "on_each_pair's_order": {"agree": 78, "disagree": 0}, "mean_difference": -26.2, "mean_absolute_difference_as_percent_of_the_mean_size": 10.1, "mean_absolute_difference_in_changes_between_members_as_percent_of_their_mean_size": 3.5}, "LDA against r²SCAN+rVV10": {"on_each_member's_sign": {"agree": 12, "disagree": 0}, "on_each_pair's_order": {"agree": 66, "disagree": 0}, "mean_difference": -18.8, "mean_absolute_difference_as_percent_of_the_mean_size": 7.0, "mean_absolute_difference_in_changes_between_members_as_percent_of_their_mean_size": 7.5}}}]}